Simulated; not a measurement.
{"title": "Electromigration: the electrons' wind on dissolved Ge as it jumps into a vacancy of Au", "method": "Plane-wave PAW DFT, at 570 eV with a Fermi–Dirac smearing of 0.1 eV and no spin–orbit coupling, in a cell of 64 sites at the cold lattice. r²SCAN relaxed this named jump's ends, from shaken starts, and its path, by a nudged elastic band of five images, and searched its start and top for lower electronic states. Other routes through the crystal weren't searched here. On a spline through that band, and with no further relaxation, 9 images (half of them by symmetry) gave self-consistent Hamiltonians on 4×4×4 k-points, which the program projected on s, p and d orbitals on 2×2×2. The highest energy is that of a parabola through the top three. The wind is from our own script, and not from that program. It sets each Hamiltonian into the infinite crystal, solves for the scattered waves at the Fermi level (broadened by 0.06 eV) to all orders, fills them as a current would with one relaxation time for all, and sums their work on the atom and its yielding neighbours. Between images it interpolates the Hamiltonians by a cubic, and takes more points of that wherever the force peaks. PBEsol, RPBE and LAK take the same path, scaled to each one's own volume of the crystal, and start from the same spin state. This is a jump in the bulk, whereas atoms in a thin line mostly move along its boundaries and faces. LAK's energies aren't given.", "our tests": "From cells of 64 sites to ones of 108 or 125, r²SCAN's K changed by 1 to 11% for the own atoms of Al, Cu and Mo, by 9 µΩ·cm (over half of a value near zero) for Rh's, and by 40% for Ni in NiAl. From about 100 sites to twice as many, it changed by 7% for that jump and by 4% for one of Al in CuAl2. Twice as many images changed it by 2% or less for Mn in Cu and Nb in Al3Nb, by 3 and 12 µΩ·cm (17% and nearly all, of values near zero) for Ir in IrAl and Rh in RhSi, and by 6 to 48% for Co in Cu, Rh, Ir, W and Co2Si, whose electronic state seems to switch on the way. A band of 11 images changed it by at most 5% in five crooked jumps, and twice the broadening raised Mo's by 11%. On unrelaxed jumps in PBEsol, a rough second route through the program's own linear response gave the force at the top within about 15% in Cu and Al and 35% in Mo. The single relaxation time is untested, and matters most where electrons and holes nearly cancel.", "lab check": "This method missed its lab check. Against 14 firmly measured effective charges times resistivities, nearly all in noble or simple metals, the main method had the wrong sign in 1 (sodium, whose cold cell distorted), and erred by a factor of 1.7 on average, with a wrong sign counted as tenfold. Against 14 less certain ones it had the wrong sign in 4, and the factor was 3.3. In transition metals its sign was wrong in 3 of 4. Most measurements include the direct force, and laboratories differ severalfold. We found none for Ru, Mo, Rh, Ir, W or a compound.", "host": {"formula": "Au", "structure": "fcc", "space group": "Fm-3m (225)", "a, b and c in r²SCAN, Å": [4.124, 4.124, 4.124]}, "jump": {"sites": "from the Au site to another", "length, Å": 2.92, "in units of a, b and c": [0.0, 0.5, 0.5]}, "result": {"about": "K is the current's work over the whole jump, divided by the jump's length, the charge e and the current density. It's negative where the atom is pushed along the electrons' flow, towards the anode, and K over the metal's resistivity is the wind's part of this jump's effective charge Z*. The field's direct force isn't in it. An element's measured Z* combines all the jumps that carry it through the crystal, and a solute's also has the flow of vacancies around it.", "the wind's coefficient K, in µΩ·cm, for a current along the jump": {"r²SCAN": -393, "PBEsol": -353, "RPBE": -404, "LAK": -471}, "K with the Fermi level 0.05 eV lower and higher, in r²SCAN": [-390, -396], "direction": "As calculated, with the current along the jump, the wind pushes it along the electrons' flow in each method, and their range is 29% of their mean.", "the size of its mean force at 10 MA/cm², in r²SCAN, eV/µm": 0.39, "the highest energy over the start, with no current, eV": {"r²SCAN": 0.17, "PBEsol": 0.27, "RPBE": 0.21}, "rates": {"about": "The common logarithm of (kT/h) exp(−E/kT), per second, for this jump once the vacancy is there, with the highest energy as E. The prefactor is assumed, so it may be a power of ten or two off. In our tests, larger cells changed such barriers by up to 7%, or by up to about 2.5 powers of ten at 105 °C.", "105 °C": {"r²SCAN": 10.6, "PBEsol": 9.3, "RPBE": 10.1}, "400 °C": {"r²SCAN": 11.9, "PBEsol": 11.1, "RPBE": 11.6}}}, "along the path, in r²SCAN": {"the atom's progress along the jump at each image, Å": [0.28, 0.56, 0.86, 1.16, 1.46, 1.76, 2.07, 2.36, 2.64], "energy at each image, eV": [0.0, 0.03, 0.08, 0.14, 0.17, 0.14, 0.08, 0.03, 0.0], "K in each stretch between images, µΩ·cm": [-430, -479, -510, -515, -515, -510, -480, -434], "its nearest atoms in r²SCAN, Å": {"at the start": ["2 Au at 2.72", "2 Au at 2.73", "1 Au at 2.92", "1 Au at 2.93", "3 Au at 3.07", "2 Au at 3.08"], "at the top": ["2 Au at 2.54", "2 Au at 2.55"]}, "the whole defect's resistivity, µΩ·cm per at.%": {"by our script, with Ziman's formula, along the jump": {"at the start": 7.45, "at the middle image": 9.48}, "at the start, as a mean over directions": {"by that formula": 6.64, "by the program's own solver, in r²SCAN": 6.46}}}, "series": ["The electrons' wind on dissolved Ge in conductors for wiring", "The electrons' wind on atoms that jump 2.92 Å into a vacancy of Au"], "structures, in r²SCAN": {"crystal": {"primitive vectors, Å": [[0.0, 2.0622, 2.0622], [2.0622, 0.0, 2.0622], [2.0622, 2.0622, 0.0]], "atoms, Å": ["Au 0 0 0"], "supercell, in primitive vectors": [[4, 0, 0], [0, 4, 0], [0, 0, 4]]}, "the jump's two sites, Å": [[0.0, 0.0, 0.0], [0.0, 2.0622, 2.0622]], "the atom and its nearest at the start, from its first site": ["Ge -0.001 0.198 0.196", "Au -1.979 0.052 2.055", "Au 1.988 2.055 0.044", "Au -1.987 2.059 0.044", "Au 1.992 0.044 2.06", "Au 0 2.051 -2.065", "Au -0.001 -2.064 2.054", "Au 2.07 -2.058 0.007", "Au 2.073 0.005 -2.06", "Au -0.004 -1.976 -1.975", "Au -2.077 0.007 -2.064", "Au -2.079 -2.064 0.01", "Au 0.004 4.1 0.035", "Au 0.004 0.037 4.102", "Au -4.113 0.007 0.002", "Au 4.114 0.002 0.008", "Au -0.002 0 -4.118", "Au -0.004 -4.117 0.002"], "the atom and its nearest at the top, from its first site": ["Ge 0 1.031 1.031", "Au 2.075 2.068 -0.012", "Au -2.075 -0.006 2.075", "Au 2.078 -0.01 2.075", "Au -2.077 2.073 -0.012", "Au -0.004 -2.037 2.024", "Au -0.002 2.018 -2.038", "Au 0.002 0.044 4.101", "Au 0.004 4.099 0.038", "Au -2.037 4.092 2.062", "Au 2.037 -2.03 0", "Au -2.041 2.067 4.097", "Au 2.041 -0.005 -2.035", "Au -2.044 -2.035 -0.004", "Au 2.044 4.097 2.066", "Au -2.045 -0.004 -2.038", "Au 2.045 2.066 4.1", "Au 0.003 4.059 4.059", "Au -0.003 -1.997 -1.997"]}, "run_times": ["r²SCAN relaxation of the perfect crystal (1 atoms): 6 s on 8 vCPUs (AMD EPYC).", "r²SCAN relaxations and nudged elastic band in the DFT code (63 atoms): 3,667 s on 16 vCPUs (Intel Xeon 6975P-C).", "r²SCAN single points along a jump, with their models in local orbitals, in the DFT code (63 atoms): 1,702 s on 16 vCPUs (Intel Xeon).", "PBEsol stresses of the perfect crystal, for its volume, in the DFT code (1 atoms): 8 s on 8 vCPUs (AMD EPYC).", "PBEsol single points along a jump, with their models in local orbitals, in the DFT code (63 atoms): 927 s on 16 vCPUs (Intel Xeon Platinum 8488C).", "RPBE stresses of the perfect crystal, for its volume, in the DFT code (1 atoms): 7 s on 8 vCPUs (AMD EPYC).", "RPBE single points along a jump, with their models in local orbitals, in the DFT code (63 atoms): 712 s on 16 vCPUs (AMD EPYC).", "LAK stresses of the perfect crystal, for its volume, in the DFT code (1 atoms): 8 s on 8 vCPUs (AMD EPYC).", "LAK single points along a jump, with their models in local orbitals, in the DFT code (63 atoms): 2,003 s on 16 vCPUs (Intel Xeon).", "r²SCAN residual resistivity in the DFT code (63 atoms): 188 s on 16 vCPUs (AMD EPYC 9755)."]}